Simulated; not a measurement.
{"formula": "NbNi3", "space_group": "Pmmn", "property": "Bader charges", "method": {"name": "r²SCAN, with Bader's analysis of the density", "program": "our DFT code", "known_error": "In our tests on over 100 crystals, our DFT code's and VASP's mean charges of an element differed by 0.01 e in the median, and by about 0.3 e at most, in perchlorates, where our DFT code's match a calculation with all the electrons."}, "notes": ["A Bader charge is not an oxidation state: in a salt it's usually smaller, and in an alloy it also counts how the atoms share the space.", "Our own script averages the atoms' charges, and gives any maximum of the density on a bond between two like atoms of a non-metal or metalloid to those atoms.", "Electrons between the atoms, as in an electride, count as an atom's unless the density has a maximum there."], "values": {"mean_charges_e": {"Nb": 1.28, "Ni": -0.43}, "mean_basin_volumes_Å3": {"Nb": 12.4, "Ni": 11.9}}, "structure": {"origin_choice": 2, "cell": {"a": 4.214, "b": 5.065, "c": 4.513}, "sites": [["Nb", "2a", 0.25, 0.25, 0.1507], ["Ni", "2b", 0.25, 0.75, 0.1837], ["Ni", "4e", 0.25, 0.001, 0.6584]], "relaxed_in": "r²SCAN", "starting_structure": "a measured one from the Crystallography Open Database"}, "ground_state": {"method": "r²SCAN", "program": "our DFT code", "energy_above_hull_meV_per_atom": 0, "magnetic_order": "none"}, "run_times": {"this_property": ["Our DFT code, r²SCAN single point with Bader charges (8 atoms, 896 k-points): 23 s on 4 vCPUs (AMD EPYC)."]}}